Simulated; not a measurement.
{"formula": "FePdTe4", "space_group": "P2/m", "property": "relaxed structure and formation energy", "method": {"name": "r²SCAN+rVV10", "program": "dft", "known_error": "On layered crystals in our tests, it missed measured formation enthalpies by 0.08 eV per atom and volumes by 1.9% on average. Its competing phases and elements may have used any of our builds. Put on one zero, their energies agreed within 0.13 meV per atom in nine of ten, but about one magnetic run in fifty ended in another state."}, "notes": ["A learned potential took the relaxation's first steps, and DFT finished it. No distortion of lower symmetry was looked for, except any that an order of spins or orbitals brings, so the crystal may be unstable against one.", "The values with spin–orbit coupling rest on a further run, with no atom moved and the spins started along c. All the others leave it out.", "The hull is built from a list of measured and predicted phases of these elements, in the same method. Most of those were relaxed by a learned potential and then loosely by DFT, which in a few left the potential's cell as it was.", "In our tests the cohesive energies of 22 transition metals missed by 0.4 eV per atom on average, and a compound carries its elements' errors in proportion.", "The states at the Fermi level are averaged over about 0.1 eV.", "A label such as Te1 counts that element's sites, in the structure's order.", "Our list of phases has no other structure of this formula, so none was compared.", "r²SCAN+rVV10 can give a metal moments that are too large, or that the real one lacks, and can choose the wrong order."], "structure": {"cell": {"a": 5.404, "b": 3.967, "c": 6.873, "beta": 90.29}, "sites": [["Fe", "1a", 0, 0, 0], ["Pd", "1f", 0, 0.5, 0.5], ["Te", "2m", 0.2569, 0, 0.3274], ["Te", "2n", 0.259, 0.5, 0.8405]], "relaxed_in": "r²SCAN+rVV10", "before_relaxation": {"source": "a calculated one from the Alexandria database", "space_group": "P2/m", "cell": {"a": 5.507, "b": 3.877, "c": 6.898, "beta": 91.6}, "sites": [["Fe", "1a", 0, 0, 0], ["Pd", "1f", 0, 0.5, 0.5], ["Te", "2m", 0.2495, 0, 0.3177], ["Te", "2n", 0.2487, 0.5, 0.8551]]}}, "values": {"formation_energy_eV_per_atom": -0.184, "energy_above_hull_meV_per_atom": 42, "cohesive_energy_eV_per_atom": 3.41, "band_gap_eV": 0.0, "states_at_fermi_level_per_eV_per_atom": 0.59, "unenhanced_sommerfeld_coefficient_mJ_per_K2_per_mol_of_atoms": 1.39, "density_g_per_cm3": 7.58, "volume_Å3_per_atom": 24.56, "magnetic_order": "antiferromagnetic", "kind_of_order_is_decided_in_this_method": true, "net_moment_μB_per_formula_unit": 0.0, "formation_energy_with_spin_orbit_eV_per_atom": -0.182, "band_gap_with_spin_orbit_eV": 0.0, "states_at_fermi_level_with_spin_orbit_per_eV_per_atom": 0.59, "dimensions_of_bonding": 2, "is_polar": false, "nearest_neighbours_Å": {"Fe–Te": 2.64, "Pd–Te": 2.7}, "neighbours": {"Fe": "6 Te (2 at 2.64 and 4 at 2.67 Å) [FeTe₆ octahedron, angles 84 to 96°]", "Pd": "6 Te (4 at 2.70 and 2 at 2.72 Å) [PdTe₆ octahedron, angles 83 to 97°]", "Te1": "1 Fe at 2.64 Å and 2 Pd at 2.70 Å", "Te2": "2 Fe at 2.67 Å and 1 Pd at 2.72 Å"}, "shortest_distances_of_other_pairs_Å": {"Fe–Fe": 3.97, "Pd–Pd": 3.97, "Fe–Pd": 3.97}, "lowest_mixture_of_other_formulas": [{"formula": "FeTe2", "space_group": "Pnnm", "share_of_atoms": 0.5, "formation_energy_eV_per_atom": -0.103, "structure_is_from": "the Materials Project"}, {"formula": "PdTe2", "space_group": "P-3m1", "share_of_atoms": 0.5, "formation_energy_eV_per_atom": -0.349, "structure_is_from": "the Materials Project"}], "energy_above_that_mixture_meV_per_atom": 42}, "notes_on_the_results": {"notes": ["Through its 6 Te, Fe shares edges with 2 Fe and 4 Pd. Through its 6 Te, Pd shares edges with 4 Fe and 2 Pd.", "The strongest bonds, judged by their lengths, form layers, and the shortest contact between those is Te–Te at 3.40 Å.", "The formation energy is relative to ferromagnetic bcc Fe, fcc Pd (ferromagnetic in r²SCAN+rVV10, unlike the real metal; the moments lower that metal by about 10 meV per Pd atom) and trigonal Te."]}, "run_times": {"relaxation_and_ground_state": ["The learned potential PET-OMat, first guess at the structure, which DFT may not use (6 atoms): 13 s on 4 vCPUs (AMD EPYC).", "r²SCAN+rVV10 single point, 2 runs (6 atoms): 9 s (224 k-points, light settings) and 18 s (72 k-points, spin-polarised) on 4 vCPUs (AMD EPYC).", "r²SCAN+rVV10 single point, 13 runs (spin-polarised, light settings): from 6 s (6 atoms, 224 k-points) to 38 s (24 atoms, 64 k-points) on 16 vCPUs (AMD EPYC), summing to 3.1 min.", "r²SCAN+rVV10 relaxation, 6 runs: from 14 s (6 atoms, 280 k-points, 9 steps) to 53 s (6 atoms, 280 k-points, spin-polarised, 13 steps) on 16 vCPUs (AMD EPYC), summing to 4.1 min.", "r²SCAN+rVV10 single point with band energies (12 atoms, 320 k-points, bands at 222 k-points, spin-polarised): 61 s on 16 vCPUs (AMD EPYC).", "r²SCAN+rVV10 single point with density of states (12 atoms, 75 k-points, 600-point k-mesh for the density of states, spin-polarised): 31 s on 16 vCPUs (AMD EPYC).", "r²SCAN+rVV10+SOC single point with density of states (12 atoms, 75 k-points, 600-point k-mesh for the density of states): 1.8 min on 16 vCPUs (AMD EPYC).", "Together these used 2.9 vCPU-hours."]}}